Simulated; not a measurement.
{"formula": "TlAgSe", "space_group": "Pnma", "property": "effective masses", "method": {"name": "r²SCAN without spin–orbit coupling or phonons, as the bare bands' conductivity masses, averaged over each edge's carriers at 300 K", "program": "The DFT code and BoltzTraP2 26.3.1", "known_error": "In our tests against HSE06 with spin–orbit coupling, r²SCAN's mean masses were 8% off for the electrons of 12 semiconductors and 13% off for the holes of nine, which were mostly too light."}, "notes": ["A carrier's mass is the harmonic mean over directions.", "The distance to the next band is the least at one k-point, among the states within 0.1 eV of the edge.", "Spin–orbit coupling on its heavy atoms can change the masses markedly.", "Coordinates of k are in the reciprocal axes of the conventional cell.", "The remaining notes are on the crystal's structure and ground state.", "r²SCAN puts Cu's and Ag's filled d levels too high, so such a compound's gap is typically 0.6 to 1.1 eV too narrow, and can close.", "With spin–orbit coupling a gap in r²SCAN is usually too narrow, so it needn't be nearer the real one than the gap without."], "caution": "Some of these results are doubtful; see the notes after them.", "structure": {"cell": {"a": 8.419, "b": 4.67, "c": 7.559}, "sites": [["Tl", "4c", 0.0035, 0.25, 0.181], ["Ag", "4c", 0.3268, 0.25, 0.9155], ["Se", "4c", 0.1812, 0.25, 0.6016]], "relaxed_in": "r²SCAN", "starting_structure": "a calculated one from the Materials Project"}, "values": {"electron_mass_mₑ": 0.28, "electron_masses_by_direction_mₑ": {"along b": 0.19, "along a": 0.28, "along c": 0.46}, "electron_density_of_states_mass_mₑ": 0.77, "effective_density_of_conduction_states_at_300_K_per_cm3": 1.7e+19, "conduction_bottom_at": "zone-boundary point k = (0, 0.5, 0.5)", "distance_to_the_next_conduction_band_eV": 0.0, "hole_mass_mₑ": 0.7, "hole_masses_by_direction_mₑ": {"along b": 0.61, "along c": 0.71, "along a": 0.79}, "hole_density_of_states_mass_mₑ": 1.2, "effective_density_of_valence_states_at_300_K_per_cm3": 3.4e+19, "valence_top_at": "near k = (0.22, 0, 0)", "distance_to_the_next_valence_band_eV": 0.05}, "ground_state": {"method": "r²SCAN", "program": "dft", "energy_above_hull_meV_per_atom": 0, "magnetic_order": "none"}, "notes_on_the_results": {"notes": ["Two bands meet at the conduction bottom.", "HSE06 puts the valence top near k = (0, 0.4, 0), so the holes' masses may differ from these."]}, "run_times": {"this_property": ["r²SCAN single point with band energies, 2 runs (12 atoms, 90 k-points): 13 s (bands at 1 k-point) and 21 s (bands at 45 k-points) on 4 vCPUs (AMD EPYC).", "r²SCAN single point with band energies, 5 runs (12 atoms, 90 k-points): from 19 s (bands at 251 k-points) to 24 s (bands at 320 k-points) on 16 vCPUs (AMD EPYC), summing to 1.8 min.", "BoltzTraP2, band interpolation and Boltzmann transport (12 atoms, 7 bands, 766 irreducible k-points): 20 s on 4 vCPUs (Intel Xeon).", "Together these used 33 vCPU-minutes."]}}